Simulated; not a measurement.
{"formula": "MgRu3Si2", "space_group": "P4/mmm", "property": "Mössbauer parameters", "of": {"nucleus": "99Ru"}, "method": {"name": "r²SCAN", "program": "dft", "known_error": "In our tests its isomer shifts missed 11 measured ones by 0.06 mm/s on average, of a range of 1.9."}, "notes": ["The parameters are for atoms at rest. Velocities are for the γ ray of 89.4 keV. The coupling is eQVzz, for the excited level's tabulated quadrupole moment Q of +231 mb (Stone, IAEA, INDC(NDS)-0833, 2021). A site's number counts its element's sites in the structure's order.", "The isomer shift is against Ru metal, from the density at the nucleus by a straight line that is fitted to the measured shifts of 11 sites. Four of those are complex ions, which we calculated in salts of our own choice. We haven't compared this nucleus's calculated couplings with measured ones."], "values": {"sites": {"Ru1": {"isomer_shift_mm_per_s": -0.47, "quadrupole_coupling_mm_per_s": -0.24, "Vzz_1e21_V_per_m2": -3.15, "asymmetry": 0, "Vzz_axis": "along c (towards a neighbouring Ru)"}, "Ru2": {"isomer_shift_mm_per_s": -0.39, "quadrupole_coupling_mm_per_s": 0.3, "Vzz_1e21_V_per_m2": 3.84, "asymmetry": 0, "Vzz_axis": "along c"}}, "mean_isomer_shift_mm_per_s": -0.42}, "structure": {"cell": {"a": 2.942, "c": 9.137}, "sites": [["Mg", "1a", 0, 0, 0], ["Ru", "1d", 0.5, 0.5, 0.5], ["Ru", "2h", 0.5, 0.5, 0.1942], ["Si", "2g", 0, 0, 0.3339]], "relaxed_in": "r²SCAN", "starting_structure": "a calculated one from the Alexandria database"}, "ground_state": {"method": "r²SCAN", "program": "dft", "energy_above_hull_meV_per_atom": 33, "magnetic_order": "none"}, "notes_on_the_results": {"notes": ["By Löwdin's projections, Ru1's d orbitals hold 7.54 electrons, and dxy + dx²−y² − (dxz + dyz)/2 − dz² is +0.04, with z along the axis of Vzz; Ru2's d orbitals hold 7.77 electrons, and dxy + dx²−y² − (dxz + dyz)/2 − dz² is −0.08, with z along the axis of Vzz. These counts move charge from anions to cations, so they compare only between sites with like neighbours, and to about 0.03 electron. A positive imbalance makes Vzz more positive, but uneven p orbitals, which aren't counted, often outweigh it."]}, "run_times": {"this_property": ["r²SCAN single point with electric field gradients (6 atoms, 4,800 k-points): 8 s on 16 vCPUs (AMD EPYC).", "r²SCAN single point with electric field gradients (6 atoms, 2,250 k-points): 16 s on 4 vCPUs (AMD EPYC).", "r²SCAN single point (6 atoms, 1,152 k-points): 15 s on 4 vCPUs (AMD EPYC).", "Together these used 4.2 vCPU-minutes."]}}